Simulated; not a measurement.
{"subject": "Segregation of Al to the coincidence interface of Ru(0001) with N-terminated WC-type TaN(0001)", "series": ["Guests at the coincidence interface of Ru(0001) with N-terminated WC-type TaN(0001), in which the guest changes", "Al at the interfaces of Ru (hcp), in which the other material or the faces that meet changes"], "method": "Plane-wave PAW r²SCAN, at a cutoff of 510 eV, with no spin–orbit coupling, zero-point energy or entropy. The periodic cell has 187 sites and one guest for every 1.01 nm² of the interface, 10.8 Å from its images. Its size is fixed, and its second interface, whose atoms are held, is 12.3 Å away across the Ru. The learned potential PET-MAD proposed forms at the interface from 27 starts. r²SCAN relaxed 7 of those forms, mostly the likeliest to be lowest. The perfect crystal, in a cell of 96 sites, was searched likewise. The starts had the guest both on sites and in holes, and an atom that it replaces goes to the perfect crystal. A guest beside a vacancy wasn't tried, and a large one may lie lower there. Nor was it tried on the sites of the TaN or inside that, where it may lie lower. Relaxations ran to 0.015 eV/Å, looser than the program's default, on 4 k-points with a Gaussian smearing of 0.25 eV. Each energy is a single point on 25 k-points, at a smearing of 0.15 eV, with a search for lower electronic states, extrapolated to no smearing. In those the program solves a few k-points and interpolates to the rest, which isn't its default, and the search's trials take a coarser mesh. The other cells' meshes are about as dense. The other methods are such single points on r²SCAN's lowest structures, scaled to their own volume of Ru: PBEsol (480 eV, lengths × 0.9954) and RPBE (480 eV, lengths × 1.0116). Neighbours are an element's atoms up to 1.25 times as far as its nearest. A segregation energy is a form's energy less that of the guest's lowest form in the perfect crystal, so a negative one means that the interface binds it. Whether the guest would dissolve or precipitate isn't tested.", "known_errors": "In our tests on 6 cases at interfaces, twice the area moved the lowest segregation energy by 0.04 eV on average (8% of the mean size, and at most 0.11 eV), and the change in the work of separation by 0.07 eV on average (8% of the mean size, and at most 0.18 eV). Harder searches on other potentials found a form over 0.05 eV lower, in the bulk or at the interface, in none of 20 random cases, and on the faces in 4 of 20. None of those tests had a compound wire or SiO2. ", "lab_check": "Too few measurements could be compared to pass or fail our segregation energies at interfaces. Against the only one, a loosely measured enthalpy at Al's interface with Al₂O₃, r²SCAN bound the guest too weakly, by 57% of the measured size.", "clean_interface": {"method": "r²SCAN", "surface_cells_of_wire_and_partner": [16, 13], "angle_between_their_shortest_lattice_vectors_deg": 13.9, "wire_strain_percent": 0, "partner_principal_strains_percent": [2.2, 2.2], "wire_thickness_A": 12.3, "partner_thickness_A": 10.0, "wire_atoms_in_a_full_layer": 16, "wire_atoms_added_at_the_interface": 0, "wires_outer_layers": [{"atoms": 16, "spacing_from_the_partners_first_layer_A": 1.81}], "pairs_across_the_interface": {"Ru-N": {"shortest_A": 1.97, "within_2.6_A": {"pairs_per_nm2": 18.7, "mean_A": 2.11}}, "Ru-Ta": {"shortest_A": 2.98, "within_3.79_A": {"pairs_per_nm2": 35.5, "mean_A": 3.43}}}, "work_of_separation_J_m2": 3.05, "work_of_parting_one_layer_within_the_wire_J_m2": 5.81, "found_by": "learned potentials' searches over translations and the number of the wire's atoms, with the lowest forms relaxed in r²SCAN. The orientation and termination were chosen, and the interface was kept sharp."}, "in_the_perfect_crystal": [{"form": "in place of Ru", "r²SCAN": {"site_without_the_guest": {"neighbours": "12 Ru at a mean 2.67 Å", "Voronoi_volume_A3": 13.5}, "guest_to_neighbours_A": {"Ru": [2.67, 2.67, 2.67, 2.67, 2.67, 2.67, 2.72, 2.72, 2.72, 2.72, 2.72, 2.72]}, "guest_Voronoi_volume_A3": 13.8, "largest_move_of_the_host_A": 0.03, "guest_Bader_charge_e": 2.05, "guest_Hirshfeld_moment_muB": 0.0}, "PBEsol": {"guest_Hirshfeld_moment_muB": 0.0}, "RPBE": {"guest_Hirshfeld_moment_muB": 0.0}}], "at_the_interface": [{"form": "in place of Ru, 0.9 Å from the plane", "such_places_per_nm2": 2.96, "r²SCAN": {"site_without_the_guest": {"neighbours": "1 N at a mean 2.12 Å and 9 Ru at a mean 2.69 Å", "Voronoi_volume_A3": 12.8}, "guest_to_neighbours_A": {"N": [2.01, 2.45], "Ru": [2.66, 2.69, 2.7, 2.71, 2.71, 2.75, 2.75, 2.83, 2.87]}, "guest_Voronoi_volume_A3": 12.7, "largest_move_of_the_host_A": 0.09, "guest_Bader_charge_e": 2.12, "guest_Hirshfeld_moment_muB": 0.0, "segregation_energy_eV": -0.96}, "PBEsol": {"guest_Hirshfeld_moment_muB": 0.0}, "RPBE": {"guest_Hirshfeld_moment_muB": 0.0}}, {"form": "in place of Ru, 0.9 Å from the plane", "such_places_per_nm2": 2.96, "r²SCAN": {"site_without_the_guest": {"neighbours": "1 N at a mean 2.17 Å and 9 Ru at a mean 2.65 Å", "Voronoi_volume_A3": 12.7}, "guest_to_neighbours_A": {"N": [1.99], "Ru": [2.66, 2.67, 2.68, 2.69, 2.72, 2.74, 2.75, 2.77, 2.8]}, "guest_Voronoi_volume_A3": 12.6, "largest_move_of_the_host_A": 0.09, "guest_Bader_charge_e": 2.16, "guest_Hirshfeld_moment_muB": 0.0, "segregation_energy_eV": -0.88}}, {"form": "in place of Ru, 0.8 Å from the plane (the tightest site)", "such_places_per_nm2": 2.96, "r²SCAN": {"site_without_the_guest": {"neighbours": "2 N at a mean 2.23 Å, 9 Ru at a mean 2.69 Å and 3 Ta at a mean 3.49 Å", "Voronoi_volume_A3": 12.6}, "guest_to_neighbours_A": {"N": [2.07, 2.1], "Ru": [2.64, 2.68, 2.72, 2.74, 2.75, 2.77, 2.77, 2.77, 2.88]}, "guest_Voronoi_volume_A3": 12.5, "largest_move_of_the_host_A": 0.11, "guest_Bader_charge_e": 2.16, "guest_Hirshfeld_moment_muB": 0.0, "segregation_energy_eV": -0.83}}, {"form": "in place of Ru, 0.9 Å from the plane", "such_places_per_nm2": 2.96, "r²SCAN": {"site_without_the_guest": {"neighbours": "1 N at a mean 1.99 Å and 9 Ru at a mean 2.66 Å", "Voronoi_volume_A3": 12.8}, "guest_to_neighbours_A": {"N": [1.88]}, "guest_Voronoi_volume_A3": 12.9, "largest_move_of_the_host_A": 0.06, "guest_Bader_charge_e": 2.15, "guest_Hirshfeld_moment_muB": 0.0, "segregation_energy_eV": -0.77}}, {"form": "in place of Ru, 0.9 Å from the plane", "such_places_per_nm2": 2.96, "r²SCAN": {"site_without_the_guest": {"neighbours": "1 N at a mean 2.00 Å and 9 Ru at a mean 2.66 Å", "Voronoi_volume_A3": 12.8}, "guest_to_neighbours_A": {"N": [1.88]}, "guest_Voronoi_volume_A3": 12.9, "largest_move_of_the_host_A": 0.06, "guest_Bader_charge_e": 2.14, "guest_Hirshfeld_moment_muB": 0.0, "segregation_energy_eV": -0.77}}, {"form": "in place of Ru, 1.0 Å from the plane", "such_places_per_nm2": 0.99, "r²SCAN": {"site_without_the_guest": {"neighbours": "1 N at a mean 1.97 Å and 9 Ru at a mean 2.65 Å", "Voronoi_volume_A3": 12.6}, "guest_to_neighbours_A": {"N": [1.85]}, "guest_Voronoi_volume_A3": 12.9, "largest_move_of_the_host_A": 0.04, "guest_Bader_charge_e": 2.16, "guest_Hirshfeld_moment_muB": 0.0}}, {"form": "in place of Ru, 3.0 Å from the plane (the roomiest site)", "such_places_per_nm2": 2.96, "r²SCAN": {"site_without_the_guest": {"neighbours": "12 Ru at a mean 2.67 Å", "Voronoi_volume_A3": 13.5}, "guest_to_neighbours_A": {"Ru": [2.6, 2.68, 2.7, 2.7, 2.7, 2.7, 2.7, 2.7, 2.71, 2.71, 2.72, 2.73]}, "guest_Voronoi_volume_A3": 13.8, "largest_move_of_the_host_A": 0.09, "guest_Bader_charge_e": 2.07, "guest_Hirshfeld_moment_muB": 0.0}}], "lowest_form": {"segregation_energy_eV": {"r²SCAN": -0.96, "PBEsol": -1.04, "RPBE": -0.89}, "agreement": "The methods agree on the sign. In r²SCAN, PBEsol and RPBE the interface binds the guest. They span 0.15 eV, or 14% of the largest."}, "cohesion": {"method": "The cell is parted between its two materials by 13 Å of vacuum, with a dipole correction, and relaxed. The change in the work of separation is the guest's energy on the faces less that in its lowest form at the interface (Rice and Wang's measure), so a positive one strengthens it and a negative one embrittles it. This is ideal brittle parting, with no plasticity, and it matters only as far as the guest gathers there. r²SCAN relaxed 3 of the potential's forms on the faces. The two materials stay joined at the cell's second interface.", "lab_check": "This sort missed its lab check, of the sign of a guest's effect on adhesion. With the guest in the lowest form that counted on either face, r²SCAN (in some cases r²SCAN+rVV10) had the right sign in 12 of 13 cases where it lowers a measured adhesion, and in 6 of 11 where it raises one (3 of 11 before we found values on oxides' faces unsound, and stopped counting them). With the guest kept on the wire's face those were 9 of 13 and 9 of 11. Most of the measurements are loose, and a bare face can be far more reactive than a real one.", "doubts": ["Some of these results are doubtful; see the notes after them."], "with_the_guest_on_the_face_of_the_wire": {"form": "in place of Ru, 0.1 Å beyond the outermost plane of the face of Ru", "r²SCAN": {"site_without_the_guest": {"neighbours": "9 Ru at a mean 2.66 Å"}, "guest_to_neighbours_A": {"Ru": [2.72, 2.72, 2.72, 2.74, 2.75, 2.75, 2.75, 2.75, 2.75]}, "largest_move_of_the_host_A": 0.04, "guest_Bader_charge_e": 1.5, "guest_Hirshfeld_moment_muB": 0.0, "change_in_work_function_eV": -0.05, "segregation_energy_eV": -1.03}, "PBEsol": {"guest_Hirshfeld_moment_muB": 0.0}, "RPBE": {"guest_Hirshfeld_moment_muB": 0.0}, "change_in_work_of_separation_eV_per_guest": {"r²SCAN": -0.07, "PBEsol": -0.07, "RPBE": -0.01}, "at_this_coverage": {"r²SCAN": {"J_m2": -0.01, "percent_of_the_clean_work": -0.4}}, "agreement": "In r²SCAN and PBEsol it lowers the work of this parting, which isn't the easiest. In RPBE the value is within 0.05 eV of zero. They span 0.06 eV, or 86% of the largest."}, "with_the_guest_on_the_face_of_the_other_material": {"form": "added, 1.1 Å beyond the outermost plane of the face of TaN", "r²SCAN": {"guest_to_neighbours_A": {"N": [1.85, 1.85, 1.85]}, "largest_move_of_the_host_A": 0.2, "guest_Bader_charge_e": 2.15, "guest_Hirshfeld_moment_muB": 0.22, "change_in_work_function_eV": -0.9, "segregation_energy_eV": -1.24}, "PBEsol": {"guest_Hirshfeld_moment_muB": 0.0}, "RPBE": {"guest_Hirshfeld_moment_muB": 0.0}, "change_in_work_of_separation_eV_per_guest": {"r²SCAN": -0.29, "PBEsol": -0.23, "RPBE": 0.09}, "at_this_coverage": {"r²SCAN": {"J_m2": -0.05, "percent_of_the_clean_work": -1.5}}, "agreement": "The methods disagree on the sign. In r²SCAN and PBEsol it lowers the work of separation of the interface. In RPBE it raises the work of separation of the interface. They span 0.38 eV, or 131% of the largest."}, "notes_on_the_results": {"doubts": ["So its faces are metastable, and the value of a guest that disturbs them is unsure by up to about 0.5 eV."]}}, "structure": {"about": "The lowest form at the interface, relaxed in r²SCAN, in Å, from the guest outwards. The interface is normal to z.", "cell": [[10.817, 0.0, 0.0], [-5.409, 9.368, 0.0], [-5.409, 3.123, 22.328]], "atoms": "Al 0.00 0.00 0.00; N 1.24 -0.31 1.56; N -1.60 -1.00 1.55; N -0.82 1.78 1.71; Ru -1.30 2.32 -0.15; Ru 1.33 -0.74 -2.22; Ru -1.41 -2.30 -0.10; Ru 2.70 0.09 -0.07; Ru -1.36 -0.75 -2.23; Ru -0.01 1.58 -2.25; Ru 1.36 -2.39 -0.10; Ru -2.83 0.03 -0.05; Ru 1.44 2.48 -0.17; Ta -0.39 0.14 2.89; N 0.44 -3.23 1.59; N 2.06 2.55 1.72; Ru -0.01 -3.08 -2.19; Ru -2.69 1.58 -2.20; Ru 2.68 1.59 -2.21; Ta 1.68 -2.00 2.83; Ta 2.52 0.86 2.85; Ta -1.23 -2.72 2.83; Ta 0.41 3.02 2.85; N -3.68 1.11 1.61; Ru 0.00 0.03 -4.33; Ta -3.29 -0.56 2.85; Ta -2.49 2.33 2.85; N 4.18 0.36 1.62; N 1.27 -0.34 4.31; N 3.39 -2.48 1.71; Ru 3.97 -2.35 -0.19; Ru -4.04 2.30 -0.18; Ru 4.03 -0.74 -2.21; Ru 2.69 -3.09 -2.25; Ru -2.71 -3.08 -2.24; Ru 0.03 -4.69 -0.07; Ru -4.07 -0.75 -2.22; Ru -1.36 3.93 -2.26; N -1.65 -1.05 4.32; Ru 1.34 3.95 -2.27; N -0.82 1.83 4.34; N -2.49 -3.98 1.70; N 0.03 4.72 1.75; Ru -1.36 -2.30 -4.35; Ru 1.34 -2.31 -4.36; Ru 2.69 0.03 -4.35; Ru -2.71 0.04 -4.35; Ru -1.35 2.38 -4.36; Ru 1.35 2.38 -4.36; N -4.52 -1.80 1.72; N -2.87 4.05 1.72; Ru 5.29 0.04 -0.17; Ru -2.72 -4.57 -0.19; Ru -2.70 4.62 -0.18; N 0.43 -3.21 4.30; N 2.10 2.53 4.34; Ta 4.61 -1.27 2.86; Ta -0.40 0.15 5.74; N -3.73 1.12 4.32; N 3.34 -2.48 4.34; N 4.19 0.39 4.32; Ru -5.42 1.59 -2.21; Ru -4.07 3.94 -2.21; Ta -5.39 1.59 2.82; Ta 3.77 -4.16 2.86; Ta 1.68 -2.01 5.73; Ta 2.51 0.87 5.74; Ru -0.01 -4.64 -4.33; N -2.47 -3.93 4.33; Ru 4.04 -2.31 -4.37; Ru 4.04 2.38 -4.33; Ru -4.05 2.37 -4.33; N 0.02 4.71 4.35; Ta -1.23 -2.73 5.73; Ta 0.43 3.03 5.73; N -4.54 -1.76 4.34; N -2.91 4.00 4.34; Ru 5.39 -3.09 -2.27; Ta -3.31 -0.56 5.74; Ta -2.49 2.32 5.74; Ru -1.35 -0.74 -6.49; Ru 1.35 -0.75 -6.49; Ru 0.01 1.59 -6.52; N -5.83 3.30 1.61; Ru 5.40 0.03 -4.34; Ru 2.70 -4.65 -4.36; Ta -4.57 4.48 2.85; Ru 6.66 -2.27 -0.19; Ru 5.40 -4.65 -0.22; Ru -6.73 2.44 -0.17; Ru -0.01 -3.08 -6.48; Ru -2.70 1.59 -6.49; Ru 2.71 1.59 -6.49; N 1.26 -0.34 7.15; N -0.82 1.83 7.14; N -1.65 -1.04 7.15; Ta 4.60 -1.29 5.74; Ru 4.06 -0.75 -6.50; Ru 2.70 -3.10 -6.52; N 0.42 -3.21 7.15; N 2.10 2.54 7.13; Ta -4.14 -3.45 5.73; Ta -1.65 5.20 5.74; N -5.81 3.27 4.32; Ta -5.39 1.59 5.74; Ta 6.70 -3.45 2.86; Ru -6.76 3.95 -2.21; N -3.74 1.12 7.16; N 3.34 -2.49 7.14; Ru 6.75 -2.31 -4.37; Ru 5.40 -4.65 -4.38; N 0.01 4.72 7.12; Ru 1.34 -5.44 -6.49; Ru 5.41 1.60 -6.47; Ta -4.57 4.47 5.73; Ta -0.40 0.15 8.63; Ru 0.02 0.03 -8.64; N -4.55 -1.76 7.13; N -2.92 4.00 7.13; Ta -7.46 3.73 2.86; Ta 1.66 -2.01 8.63; Ta 2.51 0.85 8.62; Ru 5.40 -3.09 -6.54; Ru -2.69 0.03 -8.62; Ru 2.70 0.03 -8.61; Ru -1.35 -2.29 -8.65; Ru 1.34 -2.32 -8.65; Ru -1.33 2.36 -8.64; Ru 1.36 2.38 -8.65; Ta -1.24 -2.72 8.63; Ta 0.41 3.02 8.61; Ta -3.31 -0.55 8.62; Ta -2.51 2.33 8.63; Ru 6.76 -0.74 -6.50; Ru 4.05 -5.44 -6.54; N -6.63 0.39 7.16; Ru 0.00 -4.64 -8.61; N -5.82 3.26 7.16; Ru -4.05 2.37 -8.60; Ru 4.06 2.38 -8.60; Ru 4.04 -2.32 -8.65; Ta 4.61 -1.28 8.63; N 1.27 -0.34 9.86; N -0.83 1.86 9.76; N -1.65 -1.03 9.86; Ta -7.47 3.75 5.74; Ta -4.14 -3.46 8.61; Ru 5.40 0.03 -8.60; Ru 2.71 -4.66 -8.65; Ta -1.66 5.21 8.61; N 2.03 2.54 9.75; Ru 8.11 -4.64 -4.36; Ta -5.40 1.59 8.66; N 0.41 -3.22 9.86; N -3.68 1.11 9.87; N 3.36 -2.50 9.76; Ta -4.59 4.48 8.62; N 0.01 4.72 9.71; Ru -1.32 -0.65 -10.72; Ru 1.44 -0.82 -10.72; Ru 8.11 -3.08 -6.52; Ru 6.76 -5.43 -6.54; N -4.53 -1.81 9.75; Ru 0.07 1.61 -10.79; N -2.89 4.05 9.75; Ru 2.74 1.52 -10.67; Ru -2.68 1.67 -10.68; Ru -0.09 -3.12 -10.72; Ru 6.76 -2.31 -8.65; Ru 5.41 -4.65 -8.67; Ru 4.12 -0.80 -10.68; Ru 2.69 -3.15 -10.79; N -6.68 0.34 9.87; N -5.85 3.32 9.87; N -7.89 5.44 7.14; Ta -7.48 3.73 8.63; Ru 1.28 -5.42 -10.67; Ru 5.42 1.59 -10.64; Ru 5.44 -3.09 -10.73; Ru 4.05 -5.41 -10.73; Ru 6.82 -0.69 -10.67; Ru 9.46 -5.43 -6.49; Ru 8.11 -4.63 -8.64; N -7.91 5.42 9.76; Ru 6.75 -5.45 -10.73; Ru 8.08 -3.05 -10.79; Ru 9.40 -5.46 -10.68"}, "run_times": ["relaxations with the learned potential PET-MAD, which propose the guest's sites, 3 runs (96 to 187 atoms): 134 to 231 s each on 16 vCPUs (AMD EPYC).", "r²SCAN relaxation, 3 runs (96 to 97 atoms): 80 to 416 s each on 8 vCPUs (AMD EPYC).", "r²SCAN single point, with a search for lower electronic states, in the DFT code, 2 runs (96 atoms): 644 to 664 s each on 8 vCPUs (AMD EPYC).", "PBEsol stresses of the perfect crystal, for its lattice, in the DFT code (2 atoms): 13 s on 16 vCPUs (AMD EPYC).", "PBEsol single point, with a search for lower electronic states, in the DFT code, 2 runs (96 atoms): 454 to 578 s each on 8 vCPUs (AMD EPYC, Intel Xeon).", "RPBE stresses of the perfect crystal, for its lattice, in the DFT code (2 atoms): 13 s on 16 vCPUs (AMD EPYC).", "RPBE single point, with a search for lower electronic states, in the DFT code, 2 runs (96 atoms): 588 to 755 s each on 8 vCPUs (AMD EPYC, Intel Xeon).", "r²SCAN relaxation, 9 runs (187 atoms): 309 to 1,422 s each on 16 vCPUs (AMD EPYC 9755, Intel Xeon, Intel Xeon 6975P-C).", "r²SCAN single point, with a search for lower electronic states, in the DFT code, in which at least one calculation stopped for want of memory, 2 runs (187 atoms): 111 to 2,341 s each on 16 vCPUs (AMD EPYC).", "r²SCAN single point, with a search for lower electronic states, in the DFT code, 2 runs (187 atoms): 135 to 385 s each on one H200.", "r²SCAN single point, with a search for lower electronic states, in the DFT code, 6 runs (187 atoms): 1,885 to 3,965 s each on 16 vCPUs (AMD EPYC, Intel Xeon, Intel Xeon 6975P-C).", "r²SCAN single point, with a search for lower electronic states, in the DFT code, 3 runs (187 to 188 atoms): 144 to 326 s each on one H100.", "PBEsol single point, with a search for lower electronic states, in the DFT code, 3 runs (187 to 188 atoms): 45 to 62 s each on one H100.", "PBEsol single point, with a search for lower electronic states, in the DFT code, 2 runs (187 atoms): 44 to 80 s each on one H200.", "RPBE single point, with a search for lower electronic states, in the DFT code, 3 runs (187 to 188 atoms): 44 to 77 s each on one H100.", "RPBE single point, with a search for lower electronic states, in the DFT code, 2 runs (187 atoms): 51 to 85 s each on one H200.", "r²SCAN relaxation (187 atoms): 21 s on one H200.", "r²SCAN relaxation, 4 runs (187 to 188 atoms): 22 to 40 s each on one H100."]}